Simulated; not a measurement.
{"formula": "YbCmO4", "space_group": "R-3m", "property": "Bader charges", "method": {"name": "r²SCAN, with Bader's analysis of the density", "program": "our DFT code", "known_error": "In our tests on over 100 crystals, our DFT code's and VASP's mean charges of an element differed by 0.01 e in the median, and by about 0.3 e at most, in perchlorates, where our DFT code's match a calculation with all the electrons."}, "notes": ["A Bader charge is not an oxidation state: in a salt it's usually smaller, and in an alloy it also counts how the atoms share the space.", "Our own script averages the atoms' charges, and gives any maximum of the density on a bond between two like atoms of a non-metal or metalloid to those atoms.", "Electrons between the atoms, as in an electride, count as an atom's unless the density has a maximum there.", "The values leave out spin–orbit coupling.", "The remaining notes are on the crystal's structure and ground state.", "Nearly all the compounds of Cm from which the hull is built are copies of like elements' compounds, so a missing competing phase is likelier than usual.", "r²SCAN binds trivalent Yb too weakly, by about 0.6 eV for each Yb atom beyond its usual error, and divalent YbCl₂ by 0.4, in our tests against measurement. It also puts Yb's filled 4f levels too high, which narrows the gap of a compound of divalent Yb or closes it.", "r²SCAN can give a metal moments that are too large, or that the real one lacks, and can choose the wrong order."], "caution": "The crystal's structure or ground state is in some doubt; see the notes after the results.", "structure": {"cell": {"a": 3.805, "c": 17.958}, "sites": [["Yb", "3a", 0, 0, 0], ["Cm", "3b", 0, 0, 0.5], ["O", "6c", 0, 0, 0.1269], ["O", "6c", 0, 0, 0.3767]], "relaxed_in": "r²SCAN", "starting_structure": "a guess, made by putting other elements into another crystal's structure, with its cell estimated from like compounds, by learned potentials and a fit to DFT's volumes"}, "values": {"mean_charges_e": {"Yb": 2.22, "Cm": 2.39, "O": -1.15}, "mean_basin_volumes_Å3": {"Yb": 11.7, "Cm": 14.2, "O": 12.3}}, "ground_state": {"method": "r²SCAN", "program": "our DFT code", "energy_above_hull_meV_per_atom": 64, "magnetic_order": "ferrimagnetic"}, "notes_on_the_results": {"notes": ["The remaining notes are on the crystal's structure and ground state.", "One compound that might be among its lowest competing phases, Yb₆Cm₃O₁₇ (structure by analogy, space group C2, with 26 atoms in its primitive cell), went uncalculated, so the energy above the hull may be too low.", "With an open 4f shell on Yb, the crystal may really have a gap: in our tests r²SCAN left none in NaYbS₂, to which HSE06 gave 2.2 eV."]}, "run_times": {"this_property": ["Our DFT code, r²SCAN single point with Bader charges (6 atoms, 1,323 k-points, spin-polarised): 96 s on 4 vCPUs (Intel Xeon)."]}}